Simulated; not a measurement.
{"property": "segregation of a dopant, solute or vacancy to a planar fault", "host": "Au", "host_structure": "fcc", "fault": "intrinsic stacking fault on (1 1 1)", "guest": "Rh on a site of Au", "series": ["Guests on sites of Au at the intrinsic stacking fault on (1 1 1) in fcc Au"], "definition": "A segregation energy is that of the cell with the guest at a site, less that with it at the reference, 13.1 Å from the fault's middle. A negative one means that the fault binds the guest.", "method": "r²SCAN, with plane waves and PAW, in a fixed periodic cell of 132 sites, in which the faults lie 26 Å apart and the guest 10.1 Å from its images. The learned potential PET-MAD, which knows no charge, relaxed 15 starts, with the guest or its neighbours pushed off each site. r²SCAN relaxed every atom, from each ideal site, keeping each start's symmetry. The plane waves faded out smoothly about a cutoff of 450 eV, with Gaussian smearing of 0.2 eV, and energies are taken to zero width. It was relaxed on 4×4×1 k-points, and its energy is on 6×6×2. The DFT code's search for lower electronic states ran on each final structure, on the coarser mesh, and included magnetic ones. PBEsol and RPBE repeated the main sites as single points on r²SCAN's structures, at 360 and 360 eV. The structures were scaled by 0.990 for PBEsol and 1.018 for RPBE, which brings the pure host to that functional's own volume. There is no spin–orbit coupling, and no vibration or temperature. Neighbours are listed out to 3.56 Å, or to 1.22 times the nearest one's distance if that is more.", "known_errors": "No segregation energy has been checked directly. The changes that they imply in an intrinsic fault's energy missed their check against four measured alloys of Cu and Ag, with 5 to 10% of solute: all fell, as measured, but the median error was 75% (8 mJ/m²), and the three of Cu fell too far. Wider or longer cells, or denser k-meshes, moved the energies of ten substitutional solutes in nonmagnetic elemental metals by 0.005 eV (5%) on average, and at most by 0.02. Larger cells weren't tried in compounds. A search with three times the starts and no symmetry changed one of 13 cases drawn at random, none of them an interstitial, by over 0.01 eV. That was Ni in TiN, by 0.06, which can leave its site in several directions. A metal's expansion is an estimate, corrected by the finer mesh's stress and a guessed stiffness, and can differ by 0.05 Å from its relaxed structure's.", "segregation_energy_on_the_site_nearest_the_fault's_middle_eV": {"r2SCAN": 0.1, "PBEsol": 0.11, "RPBE": 0.082}, "agreement": "The methods agree on the sign. They span 0.028, or 29% of their mean size.", "lowest_site_near_the_fault": {"height_ang": -5.98, "segregation_energy_eV": {"r2SCAN": 0.009, "PBEsol": 0.012, "RPBE": 0.007}}, "sites": [{"height_ang": -1.2, "segregation_energy_eV": {"r2SCAN": 0.1, "PBEsol": 0.11, "RPBE": 0.082}, "r2SCAN": {"without_the_guest": {"stacking": "hexagonal", "neighbours_ang": "6 Au at 2.916, 3 Au at 2.925, 3 Au at 2.935", "bader_charge_e": 0.0}, "neighbours_ang": "9 Au at 2.879, 3 Au at 2.900", "move_off_the_site_ang": 0.01, "bader_charge_e": 0.14, "segregation_on_the_coarser_mesh_eV": 0.062}}, {"height_ang": -3.59, "segregation_energy_eV": {"r2SCAN": 0.044, "PBEsol": 0.052, "RPBE": 0.036}, "r2SCAN": {"without_the_guest": {"stacking": "cubic", "neighbours_ang": "9 Au at 2.916, 3 Au at 2.925", "bader_charge_e": 0.0}, "neighbours_ang": "3 Au at 2.867, 6 Au at 2.879, 3 Au at 2.887", "move_off_the_site_ang": 0.01, "bader_charge_e": 0.14, "segregation_on_the_coarser_mesh_eV": 0.034}}, {"height_ang": -5.98, "segregation_energy_eV": {"r2SCAN": 0.009, "PBEsol": 0.012, "RPBE": 0.007}, "r2SCAN": {"without_the_guest": {"stacking": "cubic", "neighbours_ang": "12 Au at 2.917", "bader_charge_e": 0.0}, "neighbours_ang": "6 Au at 2.873, 6 Au at 2.880", "move_off_the_site_ang": 0.0, "bader_charge_e": 0.14, "segregation_on_the_coarser_mesh_eV": 0.012}}, {"height_ang": -10.74, "segregation_energy_eV": {"r2SCAN": 0.001}, "r2SCAN": {"without_the_guest": {"stacking": "cubic", "neighbours_ang": "12 Au at 2.916", "bader_charge_e": 0.0}, "neighbours_ang": "6 Au at 2.873, 6 Au at 2.880", "move_off_the_site_ang": 0.0, "bader_charge_e": 0.14, "segregation_on_the_coarser_mesh_eV": 0.002}}, {"height_ang": -13.12, "role": "the reference", "stands_at_eV": 0.0, "r2SCAN": {"without_the_guest": {"stacking": "cubic", "neighbours_ang": "12 Au at 2.916", "bader_charge_e": 0.0}, "neighbours_ang": "6 Au at 2.874, 6 Au at 2.880", "move_off_the_site_ang": 0.0, "bader_charge_e": 0.14}}], "change_in_the_fault's_energy_for_each_percent_of_those_sites_mJ_per_m2": {"about": "It's an estimate for dilute guests spread at random, with no segregation. One part sums the energies on the 6 atomic planes of Au nearest the fault, and is uncertain by about 0.7, from the reference alone. The other is from the fault's own stress, as each per cent changes the lattice by −0.079%, taken as alike along all axes.", "r2SCAN": 5.4, "its_parts": {"from_the_sites": 6.7, "from_the_lattice": -1.3}}, "relaxation_volume_at_the_reference_from_the_cell's_pressure_r2SCAN_ang3": -4.2, "clean_fault_r2SCAN": {"energy_mJ_per_m2": 30.8, "expansion_along_the_normal_ang": 0.04, "volume_for_each_site_ang3": 17.57}, "perfect_crystal_r2SCAN": {"space_group": "Fm-3m (225)", "unstrained_cell_to_which_the_indices_refer": {"a_ang": 4.124, "b_ang": 4.124, "c_ang": 4.124, "alpha": 90.0, "beta": 90.0, "gamma": 90.0}, "bulk_modulus_at_fixed_shape_and_sites_GPa": 154}, "structures_r2SCAN": {"about": "The atoms are those nearest the guest, in Å from it, with z along the fault's normal.", "cell_ang": [[8.749, -5.051, 0.0], [0.0, 10.103, 0.0], [0.0, 0.0, 26.241]], "at_a_height_of_-1.2_ang": ["Rh 0.000 0.000 0.000", "Au 1.439 0.831 -2.351", "Au 1.435 2.495 0.010", "Au 2.879 -0.004 0.010", "Au 0.000 -1.661 -2.351", "Au -1.443 -2.491 0.010", "Au 1.443 -2.491 0.010", "Au -1.439 0.831 -2.351", "Au -2.879 -0.004 0.010", "Au -1.435 2.495 0.010", "Au 1.434 0.828 2.381", "Au 0.000 -1.655 2.381", "Au -1.434 0.828 2.381", "Au -2.931 -1.692 -2.383", "Au 2.931 -1.692 -2.383", "Au 0.000 3.384 -2.383", "Au -2.935 -1.694 2.416", "Au 2.935 -1.694 2.416", "Au 0.000 3.389 2.416", "Au 0.000 0.000 4.795", "Au 2.905 3.364 -2.371", "Au 4.366 0.834 -2.371", "Au -1.461 -4.198 -2.371", "Au 1.461 -4.198 -2.371", "Au -4.366 0.834 -2.371", "Au -2.905 3.364 -2.371", "Au -1.459 -0.842 -4.749", "Au 0.000 1.685 -4.749", "Au 1.459 -0.842 -4.749", "Au 4.373 2.525 0.010"], "at_the_reference": ["Rh 0.000 0.000 0.000", "Au 1.438 0.830 -2.345", "Au -1.438 -0.830 2.345", "Au 1.438 -0.830 2.345", "Au 0.000 -1.660 -2.345", "Au 0.000 1.660 2.345", "Au -1.438 0.830 -2.345", "Au 1.440 2.494 0.000", "Au 2.880 0.000 0.000", "Au -1.440 -2.494 0.000", "Au 1.440 -2.494 0.000", "Au -2.880 0.000 0.000", "Au -1.440 2.494 0.000", "Au 2.934 1.694 2.384", "Au -2.934 -1.694 -2.384", "Au 0.000 -3.388 2.384", "Au 2.934 -1.694 -2.384", "Au -2.934 1.694 2.384", "Au 0.000 3.388 -2.384", "Au 1.459 0.842 4.744", "Au -1.459 -0.842 -4.744", "Au 0.000 -1.685 4.744", "Au 1.459 -0.842 -4.744", "Au -1.459 0.842 4.744", "Au 0.000 1.685 -4.744", "Au -4.365 -0.832 2.370", "Au 2.903 3.364 -2.370", "Au -2.903 -3.364 2.370", "Au 4.365 0.832 -2.370", "Au -1.462 -4.196 -2.370"]}, "run_times": ["r²SCAN relaxation of the perfect crystal, in the DFT code (1 atoms): 12 s on 8 vCPUs (AMD EPYC).", "r²SCAN relaxation of a fault, with single points of it and of the perfect crystal, in the DFT code (11 atoms): 203 s on 16 vCPUs (AMD EPYC).", "a search of a guest's sites and forms on the learned potential PET-MAD (132 atoms): 29 s on 16 vCPUs (Intel Xeon).", "r²SCAN runs of the wide cell without a guest, in the DFT code, 2 runs (132 atoms): 62 to 225 s each on 16 vCPUs (AMD EPYC).", "r²SCAN relaxation and single point of a guest at one site, in the DFT code, 5 runs (132 atoms): 752 to 1,182 s each on 16 vCPUs (AMD EPYC).", "PBEsol search for the perfect crystal's volume, in the DFT code (1 atoms): 5 s on 8 vCPUs (AMD EPYC).", "PBEsol single points on r²SCAN's structures, in the DFT code, 4 runs (132 atoms): 238 to 575 s each on 16 vCPUs (AMD EPYC).", "RPBE search for the perfect crystal's volume, in the DFT code (1 atoms): 5 s on 8 vCPUs (AMD EPYC).", "RPBE single points on r²SCAN's structures, in the DFT code, 4 runs (132 atoms): 231 to 353 s each on 16 vCPUs (AMD EPYC)."]}